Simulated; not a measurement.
{"formula": "Y3PdPt2In3", "space_group": "P-62m", "property": "relaxed structure and formation energy", "method": {"name": "r²SCAN", "program": "dft", "known_error": "On alloys and other crystals with few anions or none in our tests, it missed measured formation enthalpies by 0.05 eV per atom and volumes by 1.5% on average. Its competing phases and elements may have used one too. Put on one zero, their energies agreed within 0.13 meV per atom in nine of ten, but about one magnetic run in fifty ended in another state."}, "notes": ["A learned potential took the relaxation's first steps, and DFT finished it. No distortion of lower symmetry was looked for, except any that an order of spins or orbitals brings, so the crystal may be unstable against one.", "The values with spin–orbit coupling rest on a further run, with no atom moved. All the others leave it out.", "The hull is built from a list of measured and predicted phases of these elements, in the same method. Most of those were relaxed by a learned potential and then loosely by DFT, which in a few left the potential's cell as it was.", "In our tests the cohesive energies of 22 transition metals missed by 0.4 eV per atom on average, and a compound carries its elements' errors in proportion.", "The states at the Fermi level are averaged over about 0.1 eV.", "The formation energy is relative to hcp Y (ferromagnetic in r²SCAN, unlike the real metal; the moments lower that metal by about 40 meV per Y atom), fcc Pd (ferromagnetic in r²SCAN, unlike the real metal; the moments lower that metal by about 10 meV per Pd atom), fcc Pt and tetragonal In.", "Our list of phases has no other structure of this formula, so none was compared."], "structure": {"cell": {"a": 7.677, "c": 3.817}, "sites": [["Y", "3f", 0.4107, 0, 0], ["Pd", "1a", 0, 0, 0], ["Pt", "2d", "1/3", "2/3", 0.5], ["In", "3g", 0.7422, 0, 0.5]], "relaxed_in": "r²SCAN", "before_relaxation": {"source": "a calculated one from the Open Quantum Materials Database", "space_group": "P-62m", "cell": {"a": 7.733, "c": 3.83}, "sites": [["Y", "3f", 0.4086, 0, 0], ["Pd", "1a", 0, 0, 0], ["Pt", "2d", "1/3", "2/3", 0.5], ["In", "3g", 0.74, 0, 0.5]]}}, "values": {"formation_energy_eV_per_atom": -1.072, "energy_above_hull_meV_per_atom": 0, "cohesive_energy_eV_per_atom": 4.96, "band_gap_eV": 0.0, "states_at_fermi_level_per_eV_per_atom": 0.71, "unenhanced_sommerfeld_coefficient_mJ_per_K2_per_mol_of_atoms": 1.67, "density_g_per_cm3": 9.44, "volume_Å3_per_atom": 21.64, "magnetic_order": "none", "formation_energy_with_spin_orbit_eV_per_atom": -1.065, "band_gap_with_spin_orbit_eV": 0.0, "states_at_fermi_level_with_spin_orbit_per_eV_per_atom": 0.58, "dimensions_of_bonding": 3, "is_polar": false, "nearest_neighbours_Å": {"Pd–In": 2.75, "Pt–In": 2.89, "Y–Pt": 3.0}, "neighbours": {"Y": "4 Pt at 3.00 Å, 1 Pd at 3.15 Å and 6 In (2 at 3.18 and 4 at 3.36 Å)", "Pd": "6 In at 2.75 Å and 3 Y at 3.15 Å", "Pt": "3 In at 2.89 Å and 6 Y at 3.00 Å", "In": "2 Pd at 2.75 Å, 2 Pt at 2.89 Å and 6 Y (2 at 3.18 and 4 at 3.36 Å)"}, "shortest_distances_of_other_pairs_Å": {"In–In": 3.43, "Y–Y": 3.82, "Pd–Pd": 3.82, "Pt–Pt": 3.82}, "lowest_mixture_of_other_formulas": [{"formula": "YPtIn", "space_group": "P-62m", "share_of_atoms": 0.667, "formation_energy_eV_per_atom": -1.126, "structure_is_from": "the Materials Project"}, {"formula": "YPdIn", "space_group": "P-62m", "share_of_atoms": 0.333, "formation_energy_eV_per_atom": -0.903, "structure_is_from": "the Materials Project"}], "energy_above_that_mixture_meV_per_atom": -20}, "notes_on_the_results": {"notes": ["The relaxed crystal is itself among the listed phases, one from OQMD.", "No lower state came from starting with parallel or opposed spins."]}, "run_times": {"relaxation_and_ground_state": ["The learned potential PET-MAD, first guess at the structure, which DFT may not use (9 atoms): 17 s on 4 vCPUs (AMD EPYC).", "r²SCAN single point, 10 runs (9 atoms): from 11 s (225 k-points, light settings) to 34 s (225 k-points, spin-polarised, light settings) on 4 vCPUs (AMD EPYC), summing to 3.1 min.", "r²SCAN single point, 4 runs (18 atoms, spin-polarised, light settings): from 16 s (5×5×5 k-mesh) to 34 s (180 k-points) on 16 vCPUs (AMD EPYC), summing to 1.8 min.", "r²SCAN relaxation (9 atoms, 250 k-points, 7 steps): 42 s on 4 vCPUs (AMD EPYC).", "r²SCAN relaxation (9 atoms, 637 k-points, 5 steps): 20 s on 16 vCPUs (AMD EPYC).", "r²SCAN single point with band energies (9 atoms, 250 k-points, bands at 128 k-points): 15 s on 16 vCPUs (AMD EPYC).", "r²SCAN single point with density of states (9 atoms, 128 k-points, 1,024-point k-mesh for the density of states): 26 s on 4 vCPUs (AMD EPYC).", "r²SCAN+SOC single point with density of states (9 atoms, 128 k-points, 1,024-point k-mesh for the density of states): 36 s on 16 vCPUs (AMD EPYC).", "Together these used 67 vCPU-minutes."]}}